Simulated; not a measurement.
{"formula": "Bi2NiO6", "space_group": "Pnnm", "property": "refractive index and optical absorption", "method": {"name": "r²SCAN+U by independent particles, moved to HSE06's gap, without excitons, local fields, phonons or spin–orbit coupling", "program": "dft", "known_error": "We have no test on magnets, and in our tests on 54 other crystals with direct gaps over 1.2 eV, it missed the refractive index measured below the gap by 3% on average."}, "notes": ["Spin–orbit coupling, which is left out, may change the gap and this spectrum.", "HSE06 can hold up moments and open a false gap in a compound that is really a metal, as many with one d electron or a mixed valence are.", "The onsets share the error of HSE06's gap. In our tests on 44 magnetic insulators of 3d metals, HSE06 missed the measured gap, mostly an edge of absorption, by 0.7 eV on average, and was usually too wide.", "The remaining notes are on the crystal's structure and ground state.", "The ground state's band edges weren't searched for again with spin–orbit coupling, so its gap with that may be too wide. The ground state's two gaps alone don't show whether spin–orbit coupling has inverted the bands.", "In our tests on oxides of divalent Mn or Ni, the gap in r²SCAN with a U was mostly too narrow, by up to 1.8 eV.", "r²SCAN+U can choose the wrong magnetic order, or give one to a crystal that really has none."], "structure": {"cell": {"a": 4.891, "b": 5.418, "c": 8.949}, "sites": [["Bi", "4e", 0, 0, 0.1867], ["Ni", "2c", 0, 0.5, 0], ["O", "4g", 0.1969, 0.1779, 0], ["O", "8h", 0.2313, 0.6646, 0.1632]], "relaxed_in": "r²SCAN+U (U = 2.4 eV on Ni)", "starting_structure": "a calculated one from the Alexandria database"}, "values": {"refractive_index_at_long_wavelengths": 2.86, "electronic_permittivity": 8.16, "refractive_index_at_589_nm": 2.74, "refractive_index_at_589_nm_by_polarisation": {"along a": 2.63, "along b": 2.89, "along c": 2.73}, "birefringence_at_long_wavelengths": 0.219, "birefringence_at_589_nm": 0.254, "abbe_number": null, "onset_of_direct_absorption_at_1_per_μm_eV": 0.87, "onset_above_band_gap_eV": 0.25, "onset_of_direct_absorption_at_10_per_μm_eV": 0.95, "direct_absorption_at_589_nm_per_μm": 12, "efficiency_of_an_ideal_solar_cell_0.5_μm_thick_by_direct_absorption_percent": 17.5}, "ground_state": {"method": "r²SCAN+U", "program": "dft", "energy_above_hull_meV_per_atom": 45, "magnetic_order": "antiferromagnetic"}, "notes_on_the_results": {"notes": ["Every transition is moved up by 0.40 eV, which makes the least direct gap 0.70 eV, as in HSE06. The band gap in HSE06 is 0.62 eV, and without phonons nothing is absorbed between the two.", "The transition across r²SCAN+U's least direct gap is forbidden or nearly so: its Kane energy 2|p|²/m is under 0.01 eV. No transition at that point up to 3.0 eV higher has a mean Kane energy of 1 eV.", "Some polarisation reaches 1 per μm at 0.78 eV, and at 0.88 eV all of them do, a spread of 0.10 eV. By axis, it is first reached at 0.88 eV along a, 0.78 eV along b and 0.87 eV along c.", "Up to 8 eV, the mean ε₂, smoothed, has peaks of 5.7 at 1.0 eV, 4.4 at 2.6 eV and 5.1 at 4.6 eV.", "Light of 589 nm lies above the direct gap, so the index there is the real part of a complex one, which we haven't tested and which can change fast with the wavelength. The mean index doesn't rise from 656 nm to 486, where it is 2.70 and 2.61, so it has no Abbe number.", "Sunlight (AM1.5G) offers 61.6 mA/cm² above the band gap of 0.62 eV, of which a film 500 nm thick on a mirror, with no reflection at its front, absorbs 55.1 by direct transitions. With only the radiative loss of a perfect absorber with that gap, a film's efficiency would be 17.5%. That is as uncertain as the absorption near the edge.", "The shift exceeds the gap that it corrects, so the strength of the absorption near the edge is uncertain. Where that absorption is strong, the index is uncertain too, even at long wavelengths. In a magnet one shift for all transitions is crude, and those within an ion's own shell, which colour many such crystals, are missing. With Bi, spin–orbit coupling could lower the edge by as much as 1.2 eV. If p, d or f levels of Bi form a band edge, spin–orbit coupling mixes them, which can brighten a weak or forbidden transition, though not one that parity forbids, and can shrink the spread between polarisations.", "The remaining notes are on the crystal's structure and ground state.", "Another structure of this formula, one from the Materials Project in space group P4_2/mnm, lies 32 meV per atom below the crystal."]}, "run_times": {"this_property": ["HSE06 single point (36 atoms, 16 k-points, spin-polarised): 10 min on 16 vCPUs (Intel Xeon).", "HSE06 single point (36 atoms, 16 k-points, spin-polarised): 6.2 min on 32 vCPUs (Intel Xeon).", "PBEsol+U single point, 2 runs (36 atoms, 8 k-points, spin-polarised): 16 to 17 s each on 4 vCPUs (AMD EPYC).", "PBEsol+U search for the lowest filling of the orbitals (36 atoms, 8 k-points, spin-polarised, light settings): 14 s on 4 vCPUs (AMD EPYC).", "HSE06 single point with band energies (36 atoms, 16 k-points, bands at 4 k-points, spin-polarised): 7.5 min on 32 vCPUs (Intel Xeon).", "r²SCAN+U single point with independent-particle optics, 2 runs (36 atoms, 192 k-points, spin-polarised): 3.4 min (1 k-point for the optics, 61 empty bands) and 66 min (124 empty bands) on 16 vCPUs.", "Together these used 29 vCPU-hours."]}}